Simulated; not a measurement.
{"formula": "Ta7Cu10Ga34", "space_group": "Cmmm", "property": "Bader charges", "method": {"name": "r²SCAN, with Bader's analysis of the density", "program": "our DFT code", "known_error": "In our tests on over 100 crystals, our DFT code's and VASP's mean charges of an element differed by 0.01 e in the median, and by about 0.3 e at most, in perchlorates, where our DFT code's match a calculation with all the electrons."}, "notes": ["Sites are numbered by element in the order of the structure's list, and are given only where an element's atoms differ by 0.05 e or more.", "A Bader charge is not an oxidation state: in a salt it's usually smaller, and in an alloy it also counts how the atoms share the space.", "Our own script averages the atoms' charges, and gives any maximum of the density on a bond between two like atoms of a non-metal or metalloid to those atoms.", "Electrons between the atoms, as in an electride, count as an atom's unless the density has a maximum there.", "The values leave out spin–orbit coupling."], "structure": {"cell": {"a": 12.159, "b": 23.464, "c": 5.704}, "sites": [["Ta", "2a", 0, 0, 0], ["Ta", "4i", 0, 0.228, 0], ["Ta", "8q", 0.2002, 0.3914, 0.5], ["Cu", "2b", 0.5, 0, 0], ["Cu", "2d", 0, 0, 0.5], ["Cu", "4e", 0.25, 0.25, 0], ["Cu", "4j", 0, 0.2301, 0.5], ["Cu", "8p", 0.163, 0.4163, 0], ["Ga", "4i", 0, 0.1161, 0], ["Ga", "8n", 0, 0.4091, 0.2715], ["Ga", "8o", 0.3447, 0, 0.2809], ["Ga", "16r", 0.1164, 0.3063, 0.2502], ["Ga", "16r", 0.1484, 0.0581, 0.2517], ["Ga", "16r", 0.1579, 0.1769, 0.2672]], "relaxed_in": "r²SCAN", "starting_structure": "a calculated one from the Materials Cloud three-dimensional crystals database, as copied in the data set Massive Atomic Diversity"}, "values": {"mean_charges_e": {"Ta": 0.8, "Cu": -0.25, "Ga": -0.09}, "charges_of_unlike_sites_e": {"Ta1": 0.73, "Ta2": 0.82, "Ta3": 0.81, "Cu1": -0.36, "Cu2": -0.21, "Cu3": -0.35, "Cu4": -0.28, "Cu5": -0.16, "Ga1": -0.18, "Ga2": -0.07, "Ga3": -0.04, "Ga4": -0.09, "Ga5": -0.15, "Ga6": -0.06}, "mean_basin_volumes_Å3": {"Ta": 15.5, "Cu": 14.3, "Ga": 16.5}}, "ground_state": {"method": "r²SCAN", "program": "our DFT code", "energy_above_hull_meV_per_atom": 0, "magnetic_order": "none"}, "run_times": {"this_property": ["Our DFT code, r²SCAN single point with Bader charges (51 atoms, 128 k-points): 2.2 min on 16 vCPUs (AMD EPYC)."]}}